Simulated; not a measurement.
{"formula": "K3CaCe2O6", "space_group": "C2/m", "property": "a calculation that gave no result", "of": {"calculation": "magnetocrystalline anisotropy", "settings": {"functional": "r2SCAN", "self-consistent": false}}, "method": {"name": "magnetocrystalline anisotropy, for the crystal as relaxed in r²SCAN+U (U = 1 eV on Ce)", "program": "dft"}, "notes": ["The remaining notes are on the crystal's structure and ground state.", "r²SCAN+U can choose the wrong magnetic order, or give one to a crystal that really has none."], "caution": "The crystal's structure or ground state is in some doubt; see the notes after the results.", "structure": {"cell": {"a": 6.17, "b": 10.685, "c": 6.518, "beta": 108.35}, "sites": [["K", "2a", 0, 0, 0], ["K", "4g", 0, 0.3381, 0], ["Ca", "2d", 0, 0.5, 0.5], ["Ce", "4h", 0, 0.1669, 0.5], ["O", "4i", 0.2197, 0, 0.6895], ["O", "8j", 0.2352, 0.3281, 0.6902]], "relaxed_in": "r²SCAN+U (U = 1 eV on Ce)", "starting_structure": "a calculated one from the Alexandria database"}, "ground_state": {"method": "r²SCAN+U", "program": "dft", "energy_above_hull_meV_per_atom": 0, "magnetic_order": "ferromagnetic", "kind_of_order_is_decided_in_this_method": false}, "notes_on_the_results": {"notes": ["The anisotropy is not settled, since the spins' response to spin–orbit coupling could not be solved.", "The remaining notes are on the crystal's structure and ground state.", "The magnetic order is undecided, since the lowest states are too close to rank with confidence.", "The ground state's Fermi level lies about 0.1 eV above a gap of about 2.4 eV, with 1 electron between them for every 12 atoms, and about 0.1 eV below a gap of about 1.0 eV, with 1 hole between them for every 12 atoms.", "The crystal comes out as a metal with its U, which suits insulators: a U favours moments, and an order of charges or orbitals that would open a gap can be missed."]}, "run_times": {"this_calculation": ["r²SCAN single point with force-theorem magnetic anisotropy, stopped by an error (12 atoms, 192 k-points, spin-polarised): 50 s on 16 vCPUs (Intel Xeon)."]}}